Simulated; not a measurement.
{"formula": "YB6", "space_group": "Pm-3m", "property": "sound speeds, the Debye temperature, and rough estimates of the thermal conductivity", "method": {"name": "Christoffel's equation for sound, starting from the crystal as relaxed in revTPSS", "program": "VASP 6.6.1", "run_in": "revTPSS", "by_quantity": ["Debye temperature, longitudinal speed of sound, transverse speed of sound: revTPSS, from the elastic constants"], "in_general": "The elastic constants, from strained cells in the ground state's own method, give the speeds and the Debye temperature. Cahill's model gives the conductivity of a glass, and Slack's formula a rough one for the crystal, with no scattering calculated and the anharmonicity guessed from Poisson's ratio. In our test on 51 measured crystals, with r²SCAN's elastic constants, Slack's was typically off by a factor of 2.6, either way. The ground state's own program gives the stresses. Our own scripts fit the elastic constants to them, and apply the published formulas."}, "values": {"longitudinal_sound_speed_of_a_polycrystal_in_km/s": 8.73, "shear_sound_speed_of_a_polycrystal_in_km/s": 4.67, "Debye_mean_of_the_sound_speeds_in_km/s": 4.72, "highest_sound_speed_in_any_direction_in_km/s": 11.22, "lowest_sound_speed_in_any_direction_in_km/s": 3.09, "acoustic_impedance_of_a_polycrystal_in_MRayl": 32.8, "Debye_temperature_from_the_elastic_constants_in_K": 659, "least_lattice_thermal_conductivity_at_300_K_by_Cahill's_model_in_W/(m_K)": 1.55, "lattice_thermal_conductivity_at_300_K_by_Slack's_formula_in_W/(m_K)": null}, "structure": {"cell": {"a": 4.081}, "sites": [["Y", "1a", 0, 0, 0], ["B", "6f", 0.1986, 0.5, 0.5]], "relaxed_in": "revTPSS", "starting_structure": "a calculated one from the Materials Project"}, "notes_on_the_results": {"notes": ["Sound, from the elastic constants by VASP's revTPSS: in a polycrystal 8.73 km/s lengthwise and 4.67 in shear, from a bulk modulus of 177 GPa, a shear modulus of 82.1 GPa and a density of 3.76 g/cm³. Its acoustic impedance is 32.8 MRayl.", "The three waves' speeds in km/s are 11.22, 3.09 and 3.09 along a. Over all directions they range from 3.09 to 11.22.", "Debye temperature: 659 K, from a mean speed of 4.72 km/s, which is over the single crystal's directions and weights the slowest waves most.", "Cahill's model gives 1.55 W/(m K) at 300 K for the conductivity that its lattice would have as a glass, which is roughly the least that it could have.", "In revTPSS it is a metal, whose electrons carry and scatter heat, so Slack's estimate is left out."]}, "run_times": {"this_calculation": ["The learned potential PET-OMat, finite-difference Hessian to precondition DFT's relaxation, 2 runs (7 atoms): 13 to 14 s each on 4 vCPUs (AMD EPYC).", "VASP, revTPSS relaxation in a fixed cell for the elastic constants, 2 runs (7 atoms, 17×17×17 k-mesh, 3 steps): 5.7 to 7.3 min each on 16 vCPUs.", "Together these used 3.5 vCPU-hours."]}}